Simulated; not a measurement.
{"formula": "NiGe", "space_group": "P6_3/mmc", "property": "plasma frequency and Fermi velocity", "method": {"name": "r²SCAN", "program": "The DFT code and BoltzTraP2 26.3.1", "known_error": "In our tests on 28 metals, its plasma frequencies missed the measured ones by 13% in the median and were mostly too high, most of all in the magnets Fe and FeSn, at 1.7 and 2.6 times the measured."}, "notes": ["BoltzTraP2 interpolated the bands from 296 irreducible k-points. The sums over the Fermi surface are at 300 K, without spin–orbit coupling. The plasma frequency is Drude's, unscreened. All electrons are taken to have one mean free path λ, which isn't calculated. Correlations that make electrons heavier are left out."], "structure": {"cell": {"a": 3.609, "c": 4.879}, "sites": [["Ni", "2a", 0, 0, 0], ["Ge", "2c", "1/3", "2/3", 0.25]], "relaxed_in": "r²SCAN", "starting_structure": "a calculated one from the Alexandria database"}, "values": {"plasma_frequency_eV": 7.37, "rms_fermi_velocity_1e5_m_per_s": 8.04, "resistivity_times_mean_free_path_1e-16_ohm_m2": 7.64, "lowest_plasma_frequency_eV": 5.92, "highest_plasma_frequency_eV": 8.0, "resistivity_times_mean_free_path_along_best_axis_1e-16_ohm_m2": 6.46, "resistivity_times_mean_free_path_along_worst_axis_1e-16_ohm_m2": 12.0}, "ground_state": {"method": "r²SCAN", "program": "dft", "energy_above_hull_meV_per_atom": 28, "magnetic_order": "none"}, "notes_on_the_results": {"notes": ["The plasma frequency is 8.00 eV in the ab plane and 5.92 along c, with a root mean square of 7.37.", "The resistivity times λ is 6.46 × 10⁻¹⁶ Ω m² in the ab plane and 12.0 along c, with a harmonic mean of 7.64.", "The remaining notes are on the crystal's structure and ground state.", "The crystal lies 28 meV per atom above another structure of this formula, a measured one (COD 9008935) in space group Pnma."]}, "run_times": {"this_property": ["r²SCAN single point with band energies, 3 runs (4 atoms, 968 k-points): from 6 s (bands at 320 k-points) to 8 s (bands at 296 k-points) on 4 vCPUs (AMD EPYC), summing to 21 s.", "BoltzTraP2, band interpolation and Boltzmann transport, 2 runs (4 atoms, 4 bands): 14 s (126 irreducible k-points) and 14 s (296 irreducible k-points) on 4 vCPUs (AMD EPYC).", "Together these used 3.3 vCPU-minutes."]}}